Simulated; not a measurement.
{"formula": "Pd5Au2Ga", "space_group": "I4/mmm", "property": "magnetic moments under pressure", "method": {"name": "r²SCAN, from cells of slightly less and more volume with the shape and atoms relaxed, at 0 K", "program": "dft", "known_error": "In our tests of r²SCAN on three strongly magnetic metals, the net moment's fall with pressure was within 12% of the measured one in two of them, but three times too small in YFe₂, and in 29 crystals whose d ln m/d ln V was 1 or more, another meta-GGA found no magnetic order in half, and typically differed by a factor of two in the rest."}, "notes": ["The values leave out spin–orbit coupling."], "caution": "The crystal's structure or ground state is in some doubt; see the notes after the results.", "structure": {"cell": {"a": 4.028, "c": 15.187}, "sites": [["Pd", "2a", 0, 0, 0], ["Pd", "8g", 0, 0.5, 0.1173], ["Au", "4e", 0, 0, 0.2498], ["Ga", "2b", 0, 0, 0.5]], "relaxed_in": "r²SCAN", "starting_structure": "a calculated one from the Alexandria database"}, "values": {"log_moment_slope_with_log_volume": null, "hydrostatic_bulk_modulus_GPa": 171}, "ground_state": {"method": "r²SCAN", "program": "dft", "energy_above_hull_meV_per_atom": 16, "magnetic_order": "ferromagnetic", "kind_of_order_is_decided_in_this_method": false}, "notes_on_the_results": {"notes": ["With 2% less and more volume (steps of 0.02 in ln V), and the shape and atoms relaxed, in the same magnetic order, the pressure changes by +3.62 and −3.23 GPa, which is a bulk modulus of 171 GPa. Each 1% of volume changes a by 0.43% and c by 0.14%.", "The remaining notes are on the crystal's structure and ground state.", "The magnetic order is undecided, since the lowest states are too close to rank with confidence. DFT often gives a metal weak moments that the real one lacks, so this one's may not be real.", "The moments vanish in a run with spin–orbit coupling, so the magnetic order that is given may exist only without it.", "The run with spin–orbit coupling was repeated from larger moments and by direct minimisation, which found no state that keeps the moments. No other order of spins was started. On the same coarse k-mesh, a run without the coupling has 56% of the ground state's largest moment, so these runs can't show what the coupling does to the ground state's own moments. The first runs, with the coupling and without it, were on the DFT code, and the repeats on 0.2.0."]}, "run_times": {"this_property": ["r²SCAN relaxation in a fixed cell, 7 runs (8 atoms, 800 k-points, spin-polarised): from 14 s (1 step) to 24 s (3 steps) on 16 vCPUs (AMD EPYC), summing to 2.1 min."]}}